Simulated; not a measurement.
{"formula": "YPt2In", "space_group": "P6_3/mmc", "property": "electric field gradients and quadrupole couplings", "method": {"name": "r²SCAN", "program": "dft", "known_error": "In our tests on 74 crystals, 83 quadrupole couplings of various elements lay typically 10% from the measured ones, and within 25% four times in five, though small ones can be far off."}, "notes": ["The gradients are for atoms at rest. Vzz is the tensor's principal value of largest size. A coupling is the size of eQVzz/h, for the isotope's tabulated quadrupole moment Q (Stone, IAEA, INDC(NDS)-0833, 2021).", "Spin–orbit coupling is left out, which can move the gradients at and beside Pt and In. In our tests it moved some heavy elements' by next to nothing, and Bi's in Bi₂Se₃ by over half."], "caution": "Some of these results are doubtful; see the notes after them.", "structure": {"cell": {"a": 4.548, "c": 9.013}, "sites": [["Y", "2c", "1/3", "2/3", 0.25], ["Pt", "4f", "1/3", "2/3", 0.591], ["In", "2a", 0, 0, 0]], "relaxed_in": "r²SCAN", "starting_structure": "a calculated one from the Materials Project"}, "values": {"sites": {"Y": {"Vzz_1e21_V_per_m2": -3.95, "asymmetry": 0.0}, "Pt": {"Vzz_1e21_V_per_m2": null}, "In": {"Vzz_1e21_V_per_m2": 14.9, "asymmetry": 0.0, "Vzz_axis": "along c", "isotope": "115In", "quadrupole_coupling_size_MHz": 278, "highest_NQR_line_MHz": 46.4}}}, "ground_state": {"method": "r²SCAN", "program": "dft", "energy_above_hull_meV_per_atom": 0, "magnetic_order": "none"}, "notes_on_the_results": {"notes": ["In 10²¹ V/m², Vzz comes out as −14.0 (asymmetry 0.00) at Pt. That isn't given as a value, since it's what is left of large parts that cancel, on which our codes have disagreed.", "By Löwdin's projections, In's p orbital along the axis of Vzz holds 0.68 electrons, and the two across it 0.80 each on average. These counts move charge from anions to cations, so they compare only between sites with like neighbours, and to about 0.03 electron. So small an imbalance says little about the gradient.", "At Y, a coarser mesh of k-points may change the gradient by up to a quarter, or by 0.04 × 10²¹ V/m² where it is small."]}, "run_times": {"this_property": ["r²SCAN single point with electric field gradients (8 atoms, 2,916 k-points): 14 s on 16 vCPUs (Intel Xeon).", "r²SCAN single point with electric field gradients (8 atoms, 1,372 k-points): 10 s on 4 vCPUs (AMD EPYC).", "r²SCAN single point (8 atoms, 726 k-points): 10 s on 4 vCPUs (AMD EPYC).", "Together these used 5.1 vCPU-minutes."]}}